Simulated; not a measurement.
{"compound": "Y(C17H29)2(BH4)", "formula": "C34H62BY", "g_per_mol": 570.6, "ligands_with_charges_guessed_from_their_bond_lengths": {"C17H29": "CC(C)(C)c1cc(C(C)(C)C)[c-](C(C)(C)C)c1, bound by 5 C in the start", "BH4": "[BH4-], bound by 1 B and 2 H in the start"}, "crystal": "This packing is hypothetical. The start is the measured structure of Tm(C17H29)2(BH4) (at 150 K, Jaroschik et al., 2007, doi:10.1021/om700316a; COD 4073413), with its Tm replaced by Y. A real crystal of the compound, if there is one, may pack or join in another way, which would probably make it less volatile. As it's used here, it's in C2/c and is made of molecules, with 2 C34H62BY in a primitive cell.", "method": "Plane-wave PAW DFT in VASP 6.6.1, at 520 eV, without spin–orbit coupling. rev-vdW-DF2 relaxed the crystal, with its cell and in its starting symmetry unless a mode at Γ proved clearly unstable, and the free molecule. r²SCAN-D4, r²SCAN+rVV10 and, in all but the dearest crystals, PBE0-D4 are single points on those structures. The compound is taken to stay this crystal and to evaporate whole: melting, other crystal forms, the loss of a ligand and decomposition weren't calculated, so a value doesn't show that it can be sublimed. Each molecule is in a cube that keeps it over 9 Å from its images, with a dipole correction. The crystal's k-mesh is 2×2×1 for its energies, in a primitive cell of 9.5×9.5×20.0 Å, and repeats over at least 10.5 Å for its relaxation. PBE0's exact exchange is cut off at 7 Å in both phases. No larger or smaller molecule was tried in the vapour. Its vibrations weren't calculated, so it has no vapour pressure, and the crystal's stability is untested.", "known_errors": ["In a check against measurements, rev-vdW-DF2 met our marks for enthalpies and temperatures, but missed our mark for changes between like compounds. They're mostly halides, carbonyls, cyclopentadienyls and β-diketonates, with no amide or alkoxide. Some vibrations, single points and gases' shapes were redone after its first scores.", "On 69 measured crystals the enthalpy's mean error was 13% in rev-vdW-DF2, 13% in r²SCAN-D4, 19% in r²SCAN+rVV10 and 11% in PBE0-D4, with biases of +8%, +3%, +17% and +3%. Part of that is the measurements', as two of one compound differ by 13% on average, in the 39 that have several. In rev-vdW-DF2 the change between 92 like pairs was off by 14 kJ/mol (81% of its mean size), with the right sign in 40 of the 53 changes of 10 kJ/mol or more.", "On 29, the kelvins at which a measured pressure is reached were off by 8%, 12%, 8% and 12%, in that order of methods, and the pressures by a mean 1.0, 1.6, 1.0 and 1.7 powers of ten. For the 16 metal-organics, hypothetical packings included, log10 of the calculated pressure over the measured one averaged +1.2, +1.9, +0.1 and +2.4, and 9 M(acac)3's entropies of sublimation were 12 to 20% too high, which r²SCAN+rVV10's high enthalpies offset.", "Hypothetical packings were off by 24% in 25 enthalpies and 15% in 6 temperatures, in rev-vdW-DF2. The worst temperature, ZrBr4's, was off by -44%.", "A second DFT program, our DFT code, repeated 44 early crystals' static energies on the same structures. It differed by a mean 1.5% in r²SCAN+rVV10, but was always lower in rev-vdW-DF2: by 4 to 7% for compounds with carbon, and by up to 18% for halides.", "In small crystals, 680 eV (six tested) or finer grids (five) moved the static energies by 0.6% at most. Another 3 Å on the least vacuum and the mesh's least repeat (eleven) moved them by up to 0.3%, or 2% in SbI3. A larger cell for the vibrations moved six crystals' entropies by up to 1.6%, and their lowest optical modes by up to 7%, but in 39 whose first cell had forces of over 0.04 eV/Å it moved the entropy by up to 6%, and in 17 of those a low mode by 10 to 58%. ", "For a random 30 early molecules of over 35 atoms, a longer search of the gas's shapes, from another seed, gained at most 0.6 kJ/mol (0.3% of the static energy). "], "spin": {"net_unpaired_electrons": "0", "about": "No other spin of the crystal's own molecule was calculated."}, "sublimation": [{"change": "Y(C17H29)2(BH4), crystal → Y(C17H29)2(BH4), gas", "static_energy_kJ_per_mol": {"rev-vdW-DF2": 166.1, "r²SCAN-D4": 135.1, "r²SCAN+rVV10": 165.1, "PBE0-D4": 129.4, "range": "36.7 kJ/mol, 25% of their mean size"}, "enthalpy_at_298_K_kJ_per_mol_guessed_as_2RT_less": {"rev-vdW-DF2": 161.2, "r²SCAN-D4": 130.1, "r²SCAN+rVV10": 160.1, "PBE0-D4": 124.4, "range": "36.8 kJ/mol, 26% of their mean size"}}], "parts_of_the_first_static_energy_kJ_per_mol": {"parting_the_rigid_molecules_in_rev-vdW-DF2": 173.6, "their_relaxing_in_the_gas_in_rev-vdW-DF2": -7.5, "the_D4_term_of_r²SCAN-D4": 104.7, "the_D4_term_of_PBE0-D4": 158.8}, "in_rev-vdW-DF2": {"mean_bonds_Å": {"relaxed_crystal": {"Y–C": 2.681, "Y–B": 2.66}, "gas": {"Y–C": 2.675, "Y–B": 2.676}}, "crystal": {"density_g_per_cm3": 1.171, "short_contacts_between_molecules_Å": {"H···H": 2.03, "B···H": 2.81, "C···H": 2.97}, "space_group": "C2/c", "hall_symbol": "-C 2yc", "cell_Å_and_degrees": [10.407, 16.007, 20.0, 90.0, 103.668, 90.0], "fractional_sites": "Y 0.5000 0.8423 0.2500; C 0.2208 0.2202 0.1130; C 0.7495 0.8632 0.1668; C 0.6558 0.8476 0.0408; C 0.2223 0.9838 0.0755; C 0.1209 0.9277 0.1651; C 0.5808 0.3591 0.0482; C 0.6103 0.2141 0.1846; C 0.6797 0.1462 0.0853; C 0.8006 0.1179 0.2053; C 0.6613 0.8081 0.1116; C 0.1852 0.9013 0.1063; C 0.7296 0.1874 0.1568; C 0.4320 0.8713 0.1157; C 0.4592 0.7355 0.1473; C 0.5233 0.8043 0.1248; C 0.3085 0.8445 0.1282; C 0.3263 0.7577 0.1497; B 0.5000 0.0085 0.2500; H 0.6575 0.6797 0.0743; H 0.2336 0.1899 0.1636; H 0.3190 0.2233 0.1014; H 0.7166 0.9288 0.1621; H 0.8538 0.8613 0.1635; H 0.7487 0.8413 0.2193; H 0.5963 0.8092 0.9992; H 0.7565 0.8529 0.0324; H 0.6123 0.9107 0.0368; H 0.1326 0.0226 0.0602; H 0.2604 0.9730 0.0293; H 0.2961 0.0198 0.1130; H 0.1897 0.9662 0.2031; H 0.5325 0.4661 0.1438; H 0.5895 0.3746 0.1921; H 0.5353 0.3038 0.0656; H 0.6246 0.3394 0.0057; H 0.5008 0.4041 0.0277; H 0.6412 0.2404 0.2367; H 0.5487 0.1592 0.1879; H 0.5476 0.2602 0.1517; H 0.6347 0.1913 0.0451; H 0.6056 0.0975 0.0878; H 0.7628 0.1161 0.0692; H 0.8773 0.0859 0.1851; H 0.7276 0.0706 0.2117; H 0.8476 0.1426 0.2566; H 0.4519 0.9338 0.0995; H 0.4999 0.6728 0.1565; H 0.5424 0.0494 0.3015; H 0.4086 0.9624 0.2595"}, "gas": {"Y(C17H29)2(BH4)": {"search": "The learned potential OrbMol-v2 relaxed 40 shaken starts, with any groups turned, and no other isomer tried. DFT relaxed the shape that it has in the crystal's start, and the potential's lowest. They ended within 0.3 kJ/mol.", "ligand_atoms_at_bonding_distance": "Y has 1 B and 10 C and 2 H", "dipole_D": 3.89, "structure_Å": "Y 0.503 -0.101 -0.212; C -2.854 -2.604 -1.775; C -0.403 -3.140 -1.838; C -1.605 -2.464 -3.933; C 0.248 3.126 2.871; C 2.045 2.811 1.148; C 2.497 2.286 3.558; C 1.621 1.604 -4.210; C 1.584 3.238 -2.372; C -0.241 3.216 -4.120; C -1.363 3.982 -0.793; C -3.222 2.938 -2.121; C -2.874 2.350 0.266; C 3.424 -2.615 2.088; C 1.593 -3.874 1.035; C 1.634 -3.495 3.534; C -1.640 -3.381 2.056; C -1.574 -1.977 4.137; C -2.807 -1.212 2.123; C -1.507 -2.237 -2.412; C 1.434 2.252 2.442; C 0.677 2.343 -3.236; C -2.135 2.678 -1.049; C 1.901 -2.859 2.152; C -1.530 -1.944 2.590; C -0.109 -0.063 -2.772; C -1.857 0.161 -1.356; C 1.867 -0.289 2.033; C -0.310 0.273 2.268; C -1.162 -0.778 -2.153; C 0.996 0.811 2.223; C -0.181 1.328 -2.446; C -1.292 1.474 -1.519; C 1.137 -1.519 2.044; C -0.267 -1.162 2.175; B 2.929 -0.587 -1.232; H -3.666 -1.980 -2.181; H -2.840 -2.478 -0.682; H -3.096 -3.658 -1.986; H -0.640 -4.208 -1.979; H -0.293 -2.980 -0.751; H 0.570 -2.938 -2.313; H -2.375 -1.813 -4.375; H -1.872 -3.512 -4.145; H -0.649 -2.249 -4.433; H -0.200 2.754 3.807; H -0.540 3.155 2.104; H 0.585 4.161 3.042; H 2.932 2.237 0.840; H 2.341 3.868 1.264; H 1.312 2.776 0.323; H 2.092 1.870 4.494; H 2.816 3.323 3.748; H 3.386 1.700 3.282; H 2.224 2.351 -4.749; H 1.060 1.026 -4.961; H 2.310 0.930 -3.682; H 2.351 2.632 -1.864; H 2.109 3.961 -3.019; H 1.035 3.810 -1.616; H -0.871 3.902 -3.541; H -0.900 2.583 -4.735; H 0.377 3.827 -4.799; H -0.576 3.846 -0.036; H -2.061 4.745 -0.410; H -0.903 4.391 -1.699; H -2.785 3.187 -3.097; H -3.871 3.774 -1.809; H -3.850 2.043 -2.252; H -3.589 1.522 0.154; H -3.448 3.232 0.592; H -2.169 2.087 1.067; H 3.940 -3.586 2.157; H 3.773 -1.994 2.928; H 3.725 -2.139 1.144; H 1.935 -3.491 0.062; H 2.140 -4.812 1.233; H 0.529 -4.123 0.958; H 0.603 -3.848 3.654; H 1.843 -2.772 4.338; H 2.300 -4.363 3.673; H -1.612 -3.408 0.956; H -2.604 -3.811 2.372; H -0.852 -4.039 2.437; H -0.701 -2.489 4.563; H -2.482 -2.501 4.481; H -1.594 -0.953 4.541; H -2.917 -0.219 2.582; H -3.691 -1.802 2.411; H -2.820 -1.087 1.031; H 0.634 -0.504 -3.432; H -2.760 -0.050 -0.791; H 2.945 -0.213 1.927; H -1.212 0.846 2.461; H 3.136 -0.655 -2.423; H 3.908 -0.756 -0.539; H 2.057 -1.445 -0.923; H 2.437 0.545 -0.967"}}}, "run_times": ["r²SCAN single point on a molecule, to choose its spin, in VASP (98 atoms): 188 s on 32 vCPUs (AMD EPYC).", "rev-vdW-DF2 relaxation of a crystal and its cell in VASP (196 atoms): 3,810 s on 16 vCPUs (AMD EPYC).", "single points on a crystal, up to r²SCAN+rVV10, in VASP (196 atoms): 978 s on 16 vCPUs (AMD EPYC).", "single points on a crystal, up to PBE0, in VASP (196 atoms): 5,150 s on 16 vCPUs (AMD EPYC).", "rev-vdW-DF2 single point on a molecule in its crystal's shape, in VASP (98 atoms): 191 s on 32 vCPUs (AMD EPYC).", "a search of a molecule's shapes, with the learned potential OrbMol-v2 (98 atoms): 553 s on 8 vCPUs (Intel Xeon).", "rev-vdW-DF2 relaxation of a molecule in VASP, 2 runs (98 atoms): 921 to 1,237 s each on 32 vCPUs (AMD EPYC, Intel Xeon).", "single points on a molecule, up to r²SCAN+rVV10, in VASP (98 atoms): 425 s on 32 vCPUs (AMD EPYC).", "single points on a molecule, up to PBE0, in VASP (98 atoms): 605 s on 32 vCPUs (AMD EPYC)."]}